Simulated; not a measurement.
{"material": "amorphous La₀.₆Ga₀.₄O₁.₅ on Si", "family": "amorphous insulators on silicon, germanium and other cubic channels", "design": {"channel": "Si", "host": "La", "guest": "Ga", "share": 0.4, "nitrogen": 0}, "what": "one periodic stack of amorphous La₀.₆Ga₀.₄O₁.₅ and Si(001), with two interfaces", "formula": "Ga18La26O82Si88", "method": "A stack is periodic, with two abrupt interfaces on Si(001), and has no native oxide, interlayer, hydrogen or fixed charge. The insulator has just enough extra anions to take the electrons of the faces' cut bonds. The insulator was melted and quenched between the faces by the learned potential PET-MAD, with every mass set to 25 u, under restraints that keep the channel whole, its back bonds free of anions, the anions apart and the film unpolarised. Then r²SCAN relaxed it for up to about eight steps at one k-point, with the channel's inner planes held, and lined up the two sides by the potentials at their atoms. The insulator's edges are medians over 6 cells of the glass alone, which PET-MAD quenched and r²SCAN relaxed. They are from PBE0 with 1/ε∞ of exact exchange, in one snapshot of PET-MAD's zero-point and 300 K vibrations. The channel's edges are HSE06's at r²SCAN's lattice, with the valence edge raised as spin–orbit coupling raises r²SCAN's. The code is our DFT code, but for the channel's lattice and spin–orbit shift and the glass's ε∞, which are VASP's.", "check_against_measurements": {"summary": "This method failed its check, against internal photoemission from one group on 12 channels and photoemission from seven groups on silicon. Between channels, a change in the insulator's conduction edge over the channel's valence edge was 0.68 eV off (root mean square), where 0.5 was allowed and predicting no change gives 0.70. A change of insulator was 0.69 eV off for electrons, against 0.64, and 0.87 for holes, against 0.92. Without silica, both were about twice as far off as predicting no change. Against internal photoemission, the conduction edges of insulators other than silica lay 0.5 eV too low on silicon, on average, and 0.5 eV too high on germanium. Barriers for holes were 0.7 eV too high on average, and Al₂O₃'s and HfO₂'s on silicon 0.9 to 2.3 eV too high. Nine of the alloy channels weren't compared, SiGe among them. The channel's gap, which the barrier for electrons subtracts, is unchecked, as are the density, the permittivity and the bonds.", "properties": {}}, "caveats": ["The potential feels no long-range field, and it sets where the ions near the interface end up, and so the interface's dipole. Melting eight pairs again in r²SCAN moved their mean barriers by up to 0.7 eV, and the standard errors leave that out.", "A stack has a gap if r²SCAN gives it over 0.3 eV at its one k-point. The others are averaged in, and the mean is unsound if they are the majority.", "By our own rule, a cell is partly crystallised if its cations' strongest Bragg peak is over half a perfect crystal's. Glassy ones have 0.15 to 0.4 of it, and some lie between.", "The hybrid's gaps of these glasses can miss those of real films by about 2 eV either way. Silica's is 9.9 eV against a measured 8.9 (Afanas'ev and Stesmans, 2000)."], "against_photoemission": "This very pair wasn't compared. In the check's AlLaO₃ on Si, the insulator's conduction edge over the channel's valence edge is within 0.1 eV of one group's measured value, and the barrier for holes is 0.36 eV above what follows from that group's gap of the insulator. In the check's LaLuO₃ on Si, the insulator's conduction edge over the channel's valence edge is 0.12 eV below one group's measured value, and the barrier for holes is 0.21 eV above what follows from that group's gap of the insulator. In the check's LaScO₃ on Si, the insulator's conduction edge over the channel's valence edge is 0.18 eV below one group's measured value, and the barrier for holes is within 0.1 eV of what follows from that group's gap of the insulator. This design may miss by another amount.", "this_stack": {"electron_barrier_ev": 1.519, "hole_barrier_ev": 2.723, "r2scan_gap_at_one_k_point_ev": 1.114}, "mean_of_all_stacks": {"electron_barrier_ev": 1.257, "hole_barrier_ev": 2.986, "percent_with_a_gap": 100.0}, "partly_crystallised": false, "strongest_bragg_peak_of_the_cations": 0.219, "mean_atom_of_the_channel_faces": {"bonds_to_insulator_anions": 2.0, "bonds_to_insulator_cations": 0.0, "bonds_along_the_face": 0.0, "share_with_under_four_bonds": 0.0}, "largest_force_left_ev_angstrom": 0.079, "quench_ps": 14.1, "structure_from_learned_potential": {"lattice_angstrom": [[10.88, 0.0, 0.0], [0.0, 10.88, 0.0], [0.0, 0.0, 31.585]], "sites_fractional": [["Si", 0.9985, 0.9771, 0.429], ["Si", 0.2676, 0.2668, 0.4338], ["Si", 0.9976, 0.4905, 0.4341], ["Si", 0.2834, 0.7782, 0.4303], ["Si", 0.4937, 0.9911, 0.4294], ["Si", 0.7945, 0.2746, 0.4338], ["Si", 0.4796, 0.4771, 0.4342], ["Si", 0.7797, 0.7717, 0.4275], ["Si", 0.1342, 0.3811, 0.3895], ["Si", 0.3768, 0.1287, 0.3883], ["Si", 0.1376, 0.8741, 0.3858], ["Si", 0.381, 0.6237, 0.3898], ["Si", 0.633, 0.3742, 0.3923], ["Si", 0.8885, 0.1279, 0.389], ["Si", 0.632, 0.8784, 0.3871], ["Si", 0.8832, 0.622, 0.3884], ["Si", 0.0086, 0.2549, 0.3453], ["Si", 0.2542, 0.0058, 0.3437], ["Si", 0.0045, 0.7493, 0.3446], ["Si", 0.2531, 0.5049, 0.345], ["Si", 0.5059, 0.2524, 0.3461], ["Si", 0.7554, 0.0067, 0.3451], ["Si", 0.5042, 0.7504, 0.3453], ["Si", 0.7507, 0.5014, 0.346], ["Si", 0.125, 0.125, 0.3014], ["Si", 0.375, 0.375, 0.3014], ["Si", 0.125, 0.625, 0.3014], ["Si", 0.375, 0.875, 0.3014], ["Si", 0.625, 0.125, 0.3014], ["Si", 0.875, 0.375, 0.3014], ["Si", 0.625, 0.625, 0.3014], ["Si", 0.875, 0.875, 0.3014], ["Si", 0.0, 0.0, 0.2583], ["Si", 0.25, 0.25, 0.2583], ["Si", 0.0, 0.5, 0.2583], ["Si", 0.25, 0.75, 0.2583], ["Si", 0.5, 0.0, 0.2583], ["Si", 0.75, 0.25, 0.2583], ["Si", 0.5, 0.5, 0.2583], ["Si", 0.75, 0.75, 0.2583], ["Si", 0.125, 0.375, 0.2153], ["Si", 0.375, 0.125, 0.2153], ["Si", 0.125, 0.875, 0.2153], ["Si", 0.375, 0.625, 0.2153], ["Si", 0.625, 0.375, 0.2153], ["Si", 0.875, 0.125, 0.2153], ["Si", 0.625, 0.875, 0.2153], ["Si", 0.875, 0.625, 0.2153], ["Si", 0.0, 0.25, 0.1722], ["Si", 0.25, 0.0, 0.1722], ["Si", 0.0, 0.75, 0.1722], ["Si", 0.25, 0.5, 0.1722], ["Si", 0.5, 0.25, 0.1722], ["Si", 0.75, 0.0, 0.1722], ["Si", 0.5, 0.75, 0.1722], ["Si", 0.75, 0.5, 0.1722], ["Si", 0.125, 0.125, 0.1292], ["Si", 0.375, 0.375, 0.1292], ["Si", 0.125, 0.625, 0.1292], ["Si", 0.375, 0.875, 0.1292], ["Si", 0.625, 0.125, 0.1292], ["Si", 0.875, 0.375, 0.1292], ["Si", 0.625, 0.625, 0.1292], ["Si", 0.875, 0.875, 0.1292], ["Si", 0.9941, 0.0016, 0.0876], ["Si", 0.2516, 0.2527, 0.0868], ["Si", 0.9923, 0.5052, 0.086], ["Si", 0.2522, 0.7496, 0.0866], ["Si", 0.4984, 0.9967, 0.0843], ["Si", 0.7463, 0.2544, 0.0865], ["Si", 0.4985, 0.4982, 0.0854], ["Si", 0.7457, 0.7552, 0.0837], ["Si", 0.1241, 0.3814, 0.0464], ["Si", 0.3709, 0.1248, 0.0429], ["Si", 0.1239, 0.8782, 0.0472], ["Si", 0.3701, 0.6195, 0.0423], ["Si", 0.6219, 0.3737, 0.041], ["Si", 0.8627, 0.1219, 0.0452], ["Si", 0.6199, 0.8754, 0.0367], ["Si", 0.8661, 0.6269, 0.0399], ["Si", 0.0105, 0.2372, 0.0107], ["Si", 0.2184, 0.0238, 0.0028], ["Si", 0.0175, 0.7432, 0.004], ["Si", 0.2167, 0.5216, 0.9999], ["Si", 0.5097, 0.2308, 0.9997], ["Si", 0.7244, 0.0291, 0.9949], ["Si", 0.5048, 0.7247, 0.9975], ["Si", 0.7198, 0.5188, 0.9962], ["La", 0.4139, 0.9224, 0.8082], ["O", 0.7822, 0.6113, 0.8509], ["La", 0.3425, 0.6009, 0.808], ["O", 0.8808, 0.0995, 0.7757], ["O", 0.9144, 0.6525, 0.5603], ["O", 0.1936, 0.4071, 0.6695], ["La", 0.7166, 0.0358, 0.5894], ["La", 0.5711, 0.7068, 0.7153], ["O", 0.6114, 0.0194, 0.8002], ["O", 0.2488, 0.4735, 0.9522], ["O", 0.6145, 0.1303, 0.9834], ["O", 0.6073, 0.4894, 0.6886], ["O", 0.9434, 0.3587, 0.5625], ["O", 0.0792, 0.064, 0.6813], ["O", 0.629, 0.4585, 0.7738], ["Ga", 0.052, 0.3584, 0.7531], ["O", 0.3561, 0.7631, 0.8675], ["O", 0.3842, 0.3612, 0.4488], ["La", 0.9043, 0.8497, 0.5212], ["O", 0.9522, 0.2938, 0.9683], ["O", 0.9923, 0.4714, 0.8962], ["La", 0.6742, 0.0968, 0.8754], ["O", 0.9058, 0.379, 0.7871], ["O", 0.1746, 0.2418, 0.7559], ["O", 0.5577, 0.0839, 0.6397], ["O", 0.6851, 0.21, 0.7343], ["O", 0.8881, 0.9138, 0.722], ["Ga", 0.4309, 0.7056, 0.6018], ["La", 0.735, 0.6862, 0.605], ["La", 0.8781, 0.1264, 0.6958], ["O", 0.3037, 0.107, 0.8295], ["Ga", 0.9031, 0.8103, 0.6772], ["O", 0.7877, 0.9965, 0.9503], ["O", 0.0259, 0.7229, 0.8752], ["La", 0.9647, 0.5847, 0.8175], ["La", 0.5498, 0.7306, 0.5094], ["O", 0.5434, 0.0496, 0.4727], ["O", 0.8164, 0.4754, 0.622], ["La", 0.2583, 0.2024, 0.6832], ["O", 0.5187, 0.7946, 0.6436], ["O", 0.8885, 0.0525, 0.5474], ["O", 0.0504, 0.0028, 0.4767], ["Ga", 0.4731, 0.9551, 0.6629], ["La", 0.2086, 0.5984, 0.6946], ["O", 0.7873, 0.6536, 0.7674], ["O", 0.8345, 0.2269, 0.8983], ["O", 0.8774, 0.9014, 0.6282], ["O", 0.9524, 0.3263, 0.7072], ["O", 0.3959, 0.0969, 0.7503], ["O", 0.7375, 0.732, 0.4744], ["O", 0.7672, 0.4809, 0.9483], ["Ga", 0.0102, 0.8791, 0.8503], ["O", 0.6861, 0.2586, 0.8265], ["O", 0.1093, 0.5611, 0.6074], ["O", 0.8551, 0.9416, 0.8632], ["O", 0.5307, 0.5239, 0.8463], ["La", 0.1139, 0.9442, 0.6197], ["O", 0.49, 0.2836, 0.8759], ["Ga", 0.8021, 0.3236, 0.5921], ["O", 0.9043, 0.3744, 0.4472], ["La", 0.4534, 0.4631, 0.9133], ["La", 0.8044, 0.4874, 0.7135], ["O", 0.6366, 0.7731, 0.8999], ["O", 0.2738, 0.7953, 0.7692], ["O", 0.4411, 0.288, 0.9593], ["O", 0.1248, 0.6404, 0.989], ["O", 0.4123, 0.3559, 0.7887], ["La", 0.1927, 0.7823, 0.9202], ["O", 0.6071, 0.6168, 0.9822], ["La", 0.2631, 0.97, 0.5159], ["O", 0.8876, 0.8757, 0.4403], ["O", 0.2377, 0.4028, 0.5562], ["O", 0.4252, 0.7602, 0.9549], ["O", 0.367, 0.7935, 0.5563], ["O", 0.1157, 0.5176, 0.7608], ["O", 0.1226, 0.9607, 0.8827], ["O", 0.5613, 0.9369, 0.7158], ["O", 0.2679, 0.4847, 0.8693], ["O", 0.4816, 0.9857, 0.8861], ["O", 0.7905, 0.2073, 0.6337], ["Ga", 0.2491, 0.4477, 0.6142], ["O", 0.256, 0.9761, 0.9562], ["Ga", 0.4971, 0.4263, 0.7346], ["La", 0.9834, 0.0892, 0.922], ["O", 0.2336, 0.7508, 0.4773], ["Ga", 0.3186, 0.2139, 0.7855], ["Ga", 0.483, 0.8225, 0.9021], ["O", 0.5279, 0.5288, 0.4789], ["La", 0.7896, 0.8934, 0.7855], ["O", 0.2038, 0.207, 0.4747], ["Ga", 0.8786, 0.3722, 0.9224], ["Ga", 0.1504, 0.4127, 0.9031], ["La", 0.1171, 0.918, 0.7408], ["Ga", 0.9594, 0.5118, 0.5897], ["O", 0.3067, 0.9754, 0.6587], ["O", 0.5496, 0.7312, 0.7916], ["O", 0.0024, 0.8275, 0.7957], ["O", 0.1093, 0.8467, 0.5514], ["La", 0.82, 0.7203, 0.9128], ["O", 0.7859, 0.689, 0.6788], ["O", 0.0535, 0.5497, 0.4763], ["La", 0.0005, 0.2016, 0.5139], ["O", 0.4047, 0.1484, 0.5376], ["O", 0.4002, 0.5718, 0.7343], ["O", 0.7599, 0.2199, 0.4797], ["La", 0.5586, 0.3023, 0.6422], ["Ga", 0.5677, 0.0899, 0.746], ["La", 0.3277, 0.1397, 0.9006], ["O", 0.351, 0.2891, 0.6176], ["O", 0.0744, 0.7829, 0.6817], ["Ga", 0.7966, 0.2423, 0.7839], ["O", 0.9885, 0.8112, 0.9595], ["O", 0.164, 0.1172, 0.5659], ["La", 0.5532, 0.2518, 0.5016], ["O", 0.3436, 0.5886, 0.6308], ["O", 0.1433, 0.2455, 0.9058], ["O", 0.3927, 0.8816, 0.4459], ["O", 0.4423, 0.2998, 0.7018], ["O", 0.1053, 0.1256, 0.9929], ["Ga", 0.5511, 0.3598, 0.8248], ["La", 0.1619, 0.6305, 0.5332], ["Ga", 0.2877, 0.2392, 0.5647], ["O", 0.7016, 0.8441, 0.554], ["O", 0.5579, 0.626, 0.5725], ["O", 0.6557, 0.2751, 0.5671], ["Ga", 0.6588, 0.6042, 0.8097]]}, "structure_after_r2scan": {"lattice_angstrom": [[10.88, 0.0, 0.0], [0.0, 10.88, 0.0], [0.0, 0.0, 31.585]], "sites_fractional": [["Si", 0.9918, 0.9711, 0.4286], ["Si", 0.2599, 0.2614, 0.4328], ["Si", 0.9927, 0.4869, 0.4338], ["Si", 0.2787, 0.7739, 0.4291], ["Si", 0.4891, 0.9861, 0.4284], ["Si", 0.788, 0.2718, 0.4326], ["Si", 0.4748, 0.4693, 0.4334], ["Si", 0.7709, 0.7687, 0.4258], ["Si", 0.1301, 0.3794, 0.3891], ["Si", 0.372, 0.1248, 0.3881], ["Si", 0.1335, 0.8718, 0.3853], ["Si", 0.378, 0.6196, 0.3896], ["Si", 0.6287, 0.3715, 0.3913], ["Si", 0.885, 0.1255, 0.3889], ["Si", 0.6272, 0.877, 0.3855], ["Si", 0.8788, 0.6196, 0.3883], ["Si", 0.0058, 0.2526, 0.3451], ["Si", 0.2513, 0.0028, 0.3433], ["Si", 0.0011, 0.7466, 0.3444], ["Si", 0.2503, 0.5019, 0.3446], ["Si", 0.5022, 0.249, 0.3457], ["Si", 0.7537, 0.0049, 0.3445], ["Si", 0.501, 0.7475, 0.3448], ["Si", 0.7485, 0.4991, 0.3455], ["Si", 0.125, 0.125, 0.3014], ["Si", 0.375, 0.375, 0.3014], ["Si", 0.125, 0.625, 0.3014], ["Si", 0.375, 0.875, 0.3014], ["Si", 0.625, 0.125, 0.3014], ["Si", 0.875, 0.375, 0.3014], ["Si", 0.625, 0.625, 0.3014], ["Si", 0.875, 0.875, 0.3014], ["Si", 0.0, 0.0, 0.2583], ["Si", 0.25, 0.25, 0.2583], ["Si", 0.0, 0.5, 0.2583], ["Si", 0.25, 0.75, 0.2583], ["Si", 0.5, 0.0, 0.2583], ["Si", 0.75, 0.25, 0.2583], ["Si", 0.5, 0.5, 0.2583], ["Si", 0.75, 0.75, 0.2583], ["Si", 0.125, 0.375, 0.2153], ["Si", 0.375, 0.125, 0.2153], ["Si", 0.125, 0.875, 0.2153], ["Si", 0.375, 0.625, 0.2153], ["Si", 0.625, 0.375, 0.2153], ["Si", 0.875, 0.125, 0.2153], ["Si", 0.625, 0.875, 0.2153], ["Si", 0.875, 0.625, 0.2153], ["Si", 0.0, 0.25, 0.1722], ["Si", 0.25, 0.0, 0.1722], ["Si", 0.0, 0.75, 0.1722], ["Si", 0.25, 0.5, 0.1722], ["Si", 0.5, 0.25, 0.1722], ["Si", 0.75, 0.0, 0.1722], ["Si", 0.5, 0.75, 0.1722], ["Si", 0.75, 0.5, 0.1722], ["Si", 0.125, 0.125, 0.1292], ["Si", 0.375, 0.375, 0.1292], ["Si", 0.125, 0.625, 0.1292], ["Si", 0.375, 0.875, 0.1292], ["Si", 0.625, 0.125, 0.1292], ["Si", 0.875, 0.375, 0.1292], ["Si", 0.625, 0.625, 0.1292], ["Si", 0.875, 0.875, 0.1292], ["Si", 0.994, 0.0021, 0.0875], ["Si", 0.2521, 0.252, 0.0866], ["Si", 0.9927, 0.5047, 0.0861], ["Si", 0.2524, 0.7494, 0.0863], ["Si", 0.4975, 0.9983, 0.0846], ["Si", 0.7474, 0.2541, 0.0862], ["Si", 0.498, 0.499, 0.0852], ["Si", 0.7461, 0.7544, 0.0837], ["Si", 0.1237, 0.3802, 0.0464], ["Si", 0.3706, 0.1245, 0.0423], ["Si", 0.1233, 0.8784, 0.0472], ["Si", 0.3703, 0.6196, 0.0409], ["Si", 0.6218, 0.3747, 0.0412], ["Si", 0.8649, 0.1228, 0.0442], ["Si", 0.6203, 0.8776, 0.0375], ["Si", 0.8671, 0.6261, 0.0396], ["Si", 0.0123, 0.2375, 0.0088], ["Si", 0.2174, 0.0216, 0.0021], ["Si", 0.0173, 0.7437, 0.0038], ["Si", 0.2137, 0.5206, 0.9994], ["Si", 0.5116, 0.2315, 0.9996], ["Si", 0.7246, 0.0293, 0.995], ["Si", 0.5084, 0.7273, 0.9974], ["Si", 0.72, 0.5193, 0.9961], ["La", 0.3973, 0.9328, 0.8108], ["O", 0.7669, 0.6309, 0.8534], ["La", 0.3344, 0.6103, 0.8084], ["O", 0.8563, 0.0971, 0.7782], ["O", 0.8887, 0.6444, 0.559], ["O", 0.1691, 0.3954, 0.6671], ["La", 0.6995, 0.0233, 0.5913], ["La", 0.5514, 0.7084, 0.7156], ["O", 0.5973, 0.0141, 0.799], ["O", 0.24, 0.4694, 0.9516], ["O", 0.6158, 0.1306, 0.9824], ["O", 0.5888, 0.4851, 0.6889], ["O", 0.9235, 0.3448, 0.5614], ["O", 0.0578, 0.0607, 0.6805], ["O", 0.6095, 0.4616, 0.7746], ["Ga", 0.0295, 0.3531, 0.7551], ["O", 0.3573, 0.7705, 0.8678], ["O", 0.3785, 0.3539, 0.4473], ["La", 0.8861, 0.8381, 0.5212], ["O", 0.9538, 0.2962, 0.9667], ["O", 0.9768, 0.4704, 0.8937], ["La", 0.6688, 0.0803, 0.877], ["O", 0.8835, 0.3735, 0.7894], ["O", 0.1557, 0.2402, 0.756], ["O", 0.5312, 0.0773, 0.6373], ["O", 0.6643, 0.2104, 0.7354], ["O", 0.8667, 0.9101, 0.7228], ["Ga", 0.4141, 0.6907, 0.6018], ["La", 0.7189, 0.6745, 0.6069], ["La", 0.8593, 0.1243, 0.699], ["O", 0.2918, 0.1162, 0.8305], ["Ga", 0.8839, 0.8033, 0.6792], ["O", 0.7859, 0.9901, 0.9504], ["O", 0.0172, 0.7273, 0.8756], ["La", 0.9499, 0.5789, 0.821], ["La", 0.5389, 0.7165, 0.5104], ["O", 0.5426, 0.0442, 0.4711], ["O", 0.7982, 0.465, 0.6203], ["La", 0.2401, 0.194, 0.6834], ["O", 0.4947, 0.7873, 0.6431], ["O", 0.8722, 0.041, 0.5481], ["O", 0.0413, 0.9948, 0.4767], ["Ga", 0.4492, 0.9493, 0.662], ["La", 0.1869, 0.5829, 0.6941], ["O", 0.7791, 0.6482, 0.7701], ["O", 0.8232, 0.2234, 0.8988], ["O", 0.8593, 0.8886, 0.6286], ["O", 0.9306, 0.3243, 0.7088], ["O", 0.3786, 0.0984, 0.7506], ["O", 0.7235, 0.7304, 0.4723], ["O", 0.7585, 0.4757, 0.9484], ["Ga", 0.0129, 0.8815, 0.8489], ["O", 0.6583, 0.2545, 0.8288], ["O", 0.0888, 0.5484, 0.6034], ["O", 0.8609, 0.9481, 0.8649], ["O", 0.5216, 0.5311, 0.8477], ["La", 0.0859, 0.9413, 0.6182], ["O", 0.4558, 0.3036, 0.8756], ["Ga", 0.7865, 0.31, 0.5934], ["O", 0.8981, 0.3711, 0.4456], ["La", 0.4451, 0.4718, 0.9152], ["La", 0.7832, 0.4832, 0.7178], ["O", 0.6417, 0.8393, 0.8883], ["O", 0.2643, 0.8006, 0.7715], ["O", 0.4432, 0.2916, 0.9595], ["O", 0.1245, 0.6412, 0.9882], ["O", 0.3936, 0.3617, 0.788], ["La", 0.1898, 0.7791, 0.9187], ["O", 0.6147, 0.6249, 0.9815], ["La", 0.2456, 0.9606, 0.5147], ["O", 0.8804, 0.8703, 0.4389], ["O", 0.2219, 0.3902, 0.5543], ["O", 0.4378, 0.7589, 0.9524], ["O", 0.3501, 0.7695, 0.5542], ["O", 0.0871, 0.515, 0.7599], ["O", 0.1252, 0.9611, 0.8817], ["O", 0.5411, 0.9363, 0.714], ["O", 0.2434, 0.5148, 0.8692], ["O", 0.463, 0.0014, 0.8876], ["O", 0.772, 0.195, 0.6353], ["Ga", 0.2267, 0.4348, 0.6124], ["O", 0.2553, 0.9697, 0.9561], ["Ga", 0.4776, 0.4264, 0.734], ["La", 0.9807, 0.093, 0.9191], ["O", 0.2251, 0.7468, 0.4756], ["Ga", 0.3016, 0.218, 0.7855], ["Ga", 0.482, 0.8367, 0.9014], ["O", 0.5216, 0.5178, 0.4787], ["La", 0.7777, 0.8868, 0.7881], ["O", 0.1894, 0.2037, 0.4729], ["Ga", 0.8684, 0.3698, 0.922], ["Ga", 0.138, 0.421, 0.9012], ["La", 0.108, 0.9086, 0.738], ["Ga", 0.9383, 0.5017, 0.5858], ["O", 0.2819, 0.9667, 0.6605], ["O", 0.5391, 0.7331, 0.7903], ["O", 0.9945, 0.8291, 0.795], ["O", 0.0943, 0.8367, 0.5514], ["La", 0.8121, 0.7515, 0.9125], ["O", 0.7652, 0.684, 0.6809], ["O", 0.0461, 0.5446, 0.4766], ["La", 0.984, 0.1921, 0.5132], ["O", 0.3875, 0.1368, 0.5345], ["O", 0.3801, 0.5729, 0.733], ["O", 0.7533, 0.2171, 0.4785], ["La", 0.5389, 0.2966, 0.6419], ["Ga", 0.5507, 0.0858, 0.7459], ["La", 0.3167, 0.1506, 0.9022], ["O", 0.3313, 0.2772, 0.6165], ["O", 0.0546, 0.7706, 0.6825], ["Ga", 0.7715, 0.2389, 0.7869], ["O", 0.9871, 0.8124, 0.9595], ["O", 0.1479, 0.106, 0.5647], ["La", 0.5448, 0.242, 0.5021], ["O", 0.3212, 0.5752, 0.6289], ["O", 0.1295, 0.2538, 0.9013], ["O", 0.3881, 0.8767, 0.4449], ["O", 0.42, 0.3004, 0.7011], ["O", 0.1082, 0.1272, 0.9903], ["Ga", 0.531, 0.3652, 0.8253], ["La", 0.1594, 0.6246, 0.5335], ["Ga", 0.2731, 0.2274, 0.563], ["O", 0.6833, 0.8322, 0.5545], ["O", 0.5434, 0.6104, 0.5742], ["O", 0.6399, 0.2619, 0.5681], ["Ga", 0.6468, 0.6087, 0.8109]]}, "definitions": "The barrier for holes is the channel's valence edge less the insulator's, and that for electrons is the insulator's conduction edge less the channel's. By our own rule, the glass's valence edge passes over one filled level for every 20 anions, which in oxides usually puts it 0.2 to 0.7 eV under the highest, and with nitrogen can put it further. Its conduction edge passes over up to as many empty levels that are spread over fewer than ten atoms.", "run_times": ["r²SCAN and HSE06 on the channel's crystal in our DFT code (8 atoms): 26 s on 16 vCPUs (Intel Xeon).", "melt, quench and vibrations of the glass with PET-MAD, 6 runs (100 atoms): 925 to 2,149 s each on 4 vCPUs (AMD EPYC, Intel Xeon).", "r²SCAN relaxation of the glass in our DFT code, 6 runs (100 atoms): 144 to 600 s each on 16 vCPUs (AMD EPYC).", "levels of the glass in our DFT code, once with HSE06 and twice with dielectric-dependent PBE0, 6 runs (100 atoms): 343 to 1,923 s each on 16 vCPUs (AMD EPYC, Intel Xeon).", "melt and quench of the insulator on the channel with PET-MAD, 10 runs (214 atoms): 985 to 3,556 s each on 16 vCPUs (AMD EPYC).", "r²SCAN relaxation of the stack in our DFT code, 10 runs (214 atoms): 149 to 768 s each on 16 vCPUs (AMD EPYC, Intel Xeon)."]}